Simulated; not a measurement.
{"formula": "Ag3SbSe2S2", "space_group": "C2", "property": "point defect", "of": {"defect": "V on Sb's site"}, "method": {"name": "DD-RSH-CAM supercell at one k-point, with the atoms held where r²SCAN+rVV10 left them after a search in PBEsol, and corrected for its size", "program": "VASP 6.6.1, with our DFT code for the band gap and the permittivities, and pydefect 0.10.1 for the correction", "known_error": "Only four levels of V to Ni in semiconductors were checked, which were 0.5 eV from measured ones on average and up to 1.2."}, "notes": ["Charges from +2 to −2 were calculated, in a supercell of 48 atoms whose images lie 10.7 Å apart. There, at one mean-value k-point, away from Γ, VASP relaxed 24 defect structures with PBEsol, and then, with r²SCAN+rVV10, the best at each charge that the defect held. A relaxation stops, often at its first step in the second functional, once it is predicted to gain under 4 meV more in the first or 8 meV in the second, and that gain is counted. One that runs out of steps may have up to 50 meV left. The size correction (after Kumagai and Oba) uses a static permittivity of 10.7 to 14.6 by axis.", "Where V has a partly filled d or f shell, its levels are less sure, since its structures and spins come from semilocal functionals, and a hybrid too can misplace such a shell.", "An electron that might trap itself beside it wasn't sought. Only the nearest neighbours are listed, so longer bonds may be left out.", "The remaining notes are on the crystal's structure and ground state.", "r²SCAN+rVV10 puts Cu's and Ag's filled d levels too high, so such a compound's gap is typically 0.6 to 1.1 eV too narrow, and can close."], "caution": "Some of these results are doubtful; see the notes after them.", "structure": {"cell": {"a": 12.639, "b": 5.698, "c": 6.149, "beta": 118.61}, "sites": [["Ag", "2a", 0, 0, 0], ["Ag", "4c", 0.2191, 0.3434, 0.2694], ["Sb", "2b", 0, 0.4438, 0.5], ["Se", "4c", 0.1435, 0.169, 0.8354], ["S", "4c", 0.1099, 0.6717, 0.3511]], "relaxed_in": "r²SCAN+rVV10", "starting_structure": "a calculated one from the Open Quantum Materials Database"}, "values": {"host_band_gap_eV": 1.26, "stable_charges": [0], "further_charges_may_be_stable": true, "transition_levels": []}, "ground_state": {"method": "r²SCAN+rVV10", "program": "our DFT code", "energy_above_hull_meV_per_atom": 42, "magnetic_order": "none"}, "notes_on_the_results": {"notes": ["VASP then ran DD-RSH-CAM on two of the defect's structures and on the perfect cell, with the atoms held. Those are the states that were stable in r²SCAN or might become so, with any other spin that lay lowest in PBEsol but that neither of the two could hold, and the hybrid hasn't tested any other charge. The valence-band top is the perfect cell's highest level, moved by r²SCAN's step from its k-point to the true top, and the gap of 1.3 eV is DD-RSH-CAM's by our DFT code. These values leave out spin–orbit coupling, which hardly changes the ground state's gap. DD-RSH-CAM's share of exact exchange falls from 100% at short range to 10% at long range, which is the inverse of the crystal's electronic permittivity, and is half way between at 0.4 Å.", "A charge of +1 isn't counted, since its last carriers may belong to the host, and stay near the defect only in so small a cell. But it may be a real state of the defect.", "As the Fermi level rises through the gap, the defect's charge seems to go from +1 to 0. (+1/0) isn't settled, and came out 0.06 eV above the valence-band top and 1.20 eV below the conduction-band bottom. No negative state was found to be stable in the gap.", "Counting from the valence-band top, the study from r²SCAN+rVV10's energies, in HSE06's gap of 1.1 eV, has no level in the gap.", "At a charge of 0, it has 2 S at 2.18 Å and 2 Se at 2.33 Å, where Sb had 2 S at 2.38 Å and 2 Se at 2.53 Å. At a charge of +1, with one unpaired electron and 39% of the atoms' spin on one V, it has 2 S at 2.17 Å and 2 Se at 2.33 Å, where Sb had 2 S at 2.38 Å and 2 Se at 2.53 Å.", "The remaining notes are on the crystal's structure and ground state.", "The crystal's relaxation moved far from the starting structure."]}, "run_times": {"this_property": ["Our DFT code, r²SCAN DFPT permittivity and Born charges with their ground state (8 atoms, 200 k-points, further k-points of its own for the field's response): 76 s on 16 vCPUs (AMD EPYC).", "Our DFT code, RPA@r²SCAN dielectric matrix at one q-point with its ground state (8 atoms, 4 k-points, 811 empty bands, 150 eV screening cutoff): 19 s on 16 vCPUs (AMD EPYC).", "Our DFT code, DD-RSH-CAM single point (8 atoms, 75 k-points): 95 s on 16 vCPUs (AMD EPYC).", "Our DFT code, DD-RSH-CAM's screened stand-in single point with band energies (8 atoms, 75 k-points, bands at 2 k-points): 2.2 min on 16 vCPUs (AMD EPYC).", "Our DFT code, r²SCAN single point, 2 runs (8 atoms): 22 s (200 k-points) and 46 s (48 k-points) on 4 vCPUs.", "Our DFT code, r²SCAN single point with band energies (8 atoms, 120 k-points, bands at 172 k-points): 19 s on 16 vCPUs (AMD EPYC).", "Our DFT code, r²SCAN single point with band energies (8 atoms, 120 k-points, bands at 5 k-points): 25 s on 4 vCPUs (AMD EPYC).", "Our DFT code, HSE06 single point with band energies (8 atoms, 75 k-points, bands at 2 k-points): 96 s on 16 vCPUs (AMD EPYC).", "Our DFT code, r²SCAN single point with band energies (8 atoms, 5×5×5 k-mesh, bands at 4 k-points): 16 s on 4 vCPUs (AMD EPYC).", "Our DFT code, r²SCAN DFPT Γ-point phonons, permittivity and Born charges with their ground state (8 atoms, 200 k-points, further k-points of its own for the field's response): 2.3 min on 16 vCPUs (AMD EPYC).", "pydefect, finite-size charge corrections, 25 runs: 2 to 4 s each on 4 vCPUs (AMD EPYC), summing to 68 s.", "Its runs, timed or not, include those on the perfect crystal, and the semilocal search for the defect's structures."]}}